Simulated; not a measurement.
{"formula": "Ba2Y3S6", "space_group": "C2/m", "property": "Bader charges", "method": {"name": "r²SCAN+rVV10, with Bader's analysis of the density", "program": "our DFT code", "known_error": "In our tests on over 100 crystals, our DFT code's and VASP's mean charges of an element differed by 0.01 e in the median, and by about 0.3 e at most, in perchlorates, where our DFT code's match a calculation with all the electrons."}, "notes": ["A Bader charge is not an oxidation state: in a salt it's usually smaller, and in an alloy it also counts how the atoms share the space.", "Our own script averages the atoms' charges, and gives any maximum of the density on a bond between two like atoms of a non-metal or metalloid to those atoms.", "Electrons between the atoms, as in an electride, count as an atom's unless the density has a maximum there."], "structure": {"cell": {"a": 6.944, "b": 12.008, "c": 7.588, "beta": 107.63}, "sites": [["Ba", "4g", 0, 0.1674, 0], ["Y", "2c", 0, 0, 0.5], ["Y", "4h", 0, 0.3352, 0.5], ["S", "4i", 0.2624, 0, 0.2889], ["S", "8j", 0.2354, 0.1671, 0.7087]], "relaxed_in": "r²SCAN+rVV10", "starting_structure": "a calculated one from the Alexandria database"}, "values": {"mean_charges_e": {"Ba": 1.4, "Y": 1.97, "S": -1.45}, "mean_basin_volumes_Å3": {"Ba": 27.4, "Y": 14.8, "S": 33.1}}, "ground_state": {"method": "r²SCAN+rVV10", "program": "our DFT code", "energy_above_hull_meV_per_atom": 39, "magnetic_order": "none"}, "run_times": {"this_property": ["Our DFT code, r²SCAN+rVV10 single point with Bader charges (11 atoms, 294 k-points): 16 s on 16 vCPUs (AMD EPYC)."]}}